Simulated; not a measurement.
{"material": "amorphous SiO₂/largely crystalline HfO₂ with an oxide layer of Ra, at 3.6×10¹⁴ cations/cm²", "family": "thinner and thicker dipole layers between amorphous silica and largely crystalline hafnia", "design": {"dopant": "Ra", "codopant": null, "share": 50, "cations": 4}, "added_cations_1e14_per_cm2": {"Ra": 3.63}, "method": "Learned potentials made this structure. NEP89 quenched the two films, and PET-MAD relaxed them, and then, with every mass set to 25 u, melted the middle of the stack at 5000 K, held it at 3200 K for 4.5 ps, cooled it to 1400 K in 9 ps and then to 100 K, and relaxed it. r²SCAN at 500 eV (PAW, Γ point, dipole correction) then relaxed it for up to 12 steps, towards 0.12 eV/Å. Atoms tagged 0 stayed where the potentials put them, and those tagged 2 moved as one body. The undoped stacks' and crystalline oxides' values were calculated beforehand in the DFT code, with the same PAW files. A threshold shift is the vacuum step of a blank, which is the same stack with a layer of HfO₂, less this stack's. The blank's layer has as many cations as this one. What HSE06 adds to the blank is taken from a blank with eight. No cell was tested for whether bonds still join the silica to the hafnia.", "check_against_measurements": "At this dose the method failed its check. With La, Al and Y, mean shifts from the blank were 0.165 V off, where predicting no shift gives 0.166, though the three came out in the measured order. From the stack with no layer, which wasn't the check's zero, they were 0.05 V off. The measured values were interpolated or scaled from other doses, and the other elements and quantities are unchecked at this one. No measured shift was compared for Ra.", "limits": "There is no silicon channel, gate metal or fixed charge, and the layer was put at the interface by hand. The potentials have no explicit long-range electrostatics. PET-MAD's energies favour large dipoles more than r²SCAN's do, so it probably exaggerates differences between layers. The slab's free faces can set its gap. The melt's height is fixed by an assumed volume for each oxide, which the added thickness mostly repeats.", "note": "This is one small glass. Its step scatters from glass to glass by 0.6 to 1.2 V, depending on the layer, so only the mean of many is a prediction. A state's shares are as the DFT code divides it among the atoms, and another division would give other shares.", "zero_of_the_shifts": "The blank only adds HfO₂ to HfO₂, which should shift nothing, yet its vacuum step lies 0.21 ± 0.05 V from that of the stack with no layer, for an unknown cause. So the zero of these shifts is unsure by about that much, and those from the blank were mostly more negative than the measured ones.", "threshold_shift_of_all_cells_V": {"mean": -0.875, "standard_error": 0.082, "cells": 128, "mean_from_the_stack_with_no_layer": -0.662}, "r2SCAN": {"vacuum_step_hafnia_less_silica_eV": -1.375, "slab_gap_eV": 4.308, "highest_filled_state_shares": {"Si": 0.03, "O": 0.95, "Hf": 0.02, "Ra": 0.0}, "lowest_empty_state_shares": {"Si": 0.0, "O": 0.46, "Hf": 0.5, "Ra": 0.03}, "threshold_shift_V": 0.04, "largest_force_left_eV_per_angstrom": 0.203, "dopants": {"Ra": {"effective_coordination_number": 7.31, "oxygen_bond_angstrom": 2.855, "share_of_its_oxygens_on_Si": 0.54, "share_of_its_oxygens_on_Hf": 0.73}}, "Si_O_Si_bridges": 42, "oxygens_on_one_Si": 12, "O_O_bonds": 0}, "structure_from_the_learned_potentials": {"cell_angstrom": [10.5, 10.5, 28.0], "elements": "Si O O Si Si O O O O Si O O O Si O Si O Si O O O O Si O Si Si Si Si O O Si O O O Si Si Si Si O O O O Si O O O Si O O O O O O O O Si O O O O O O O O O Si O Si O Si O Si O O O Hf O O Hf O Hf Hf Hf O O Hf Hf O Hf O O O Hf O Hf O O O O O Hf Hf O O Hf O Hf O O O O O O Hf Hf O O Hf O O O O O Hf O Hf O O O Hf O Hf O O O Hf Hf O O Hf O O O O Ra O O Ra Ra Ra O O", "tags": "01111010111010101101110001110011001101001000010100111111110111100010000121221121212121122221121111212221221111211112212212112222221221121211212111111111", "positions_angstrom": [[6.169, 8.598, 8.431], [0.156, 0.041, 11.746], [9.851, 3.092, 9.82], [9.528, 9.998, 10.726], [7.666, 4.594, 13.354], [3.147, 6.063, 6.672], [2.551, 4.871, 10.715], [7.966, 6.501, 5.928], [5.342, 8.341, 9.793], [7.79, 8.181, 12.149], [9.071, 0.618, 14.01], [3.481, 0.656, 8.091], [6.254, 5.169, 12.83], [1.668, 5.991, 7.362], [6.169, 8.278, 12.34], [1.436, 3.488, 6.063], [1.003, 3.074, 17.082], [2.385, 2.761, 16.226], [7.749, 8.847, 8.622], [0.909, 3.998, 12.429], [4.951, 1.263, 10.131], [1.634, 7.168, 11.512], [9.06, 3.06, 6.408], [9.16, 4.525, 7.053], [2.323, 1.757, 8.279], [9.997, 3.902, 11.294], [4.97, 4.97, 11.894], [1.464, 6.039, 10.334], [2.502, 4.258, 5.05], [5.231, 5.897, 5.272], [8.763, 7.794, 9.385], [8.792, 4.682, 12.2], [0.892, 1.212, 8.801], [1.892, 6.64, 8.842], [4.994, 7.941, 11.293], [10.157, 1.108, 12.878], [6.396, 6.218, 6.416], [2.444, 7.862, 12.723], [6.425, 4.864, 7.353], [9.197, 1.808, 7.442], [8.41, 7.844, 13.591], [5.918, 7.503, 7.271], [6.14, 3.351, 6.776], [2.119, 2.193, 6.727], [5.834, 2.175, 7.845], [3.102, 2.892, 9.151], [3.899, 4.96, 5.699], [3.686, 8.683, 11.96], [10.445, 3.09, 5.468], [4.702, 3.563, 6.027], [0.182, 6.631, 15.536], [3.032, 2.444, 11.661], [0.024, 5.339, 10.489], [9.642, 2.435, 12.181], [4.673, 6.376, 11.212], [4.098, 2.626, 10.395], [5.146, 3.798, 10.781], [9.009, 0.613, 9.704], [7.493, 2.953, 5.893], [3.774, 4.495, 12.901], [8.064, 7.246, 10.791], [10.024, 8.687, 9.908], [0.938, 1.242, 13.892], [9.209, 6.753, 8.26], [0.376, 6.528, 6.441], [5.028, 0.92, 8.51], [8.247, 9.651, 11.651], [9.854, 1.72, 8.924], [5.696, 10.062, 8.01], [9.309, 6.097, 6.811], [1.32, 4.409, 7.422], [2.464, 3.97, 12.072], [7.438, 10.08, 21.133], [1.675, 8.867, 13.73], [2.185, 2.345, 22.898], [5.689, 3.716, 21.423], [7.155, 0.617, 17.971], [8.978, 8.629, 19.203], [3.94, 6.3, 22.526], [1.622, 9.158, 16.253], [2.188, 3.715, 21.425], [5.714, 9.984, 17.145], [9.188, 8.967, 21.426], [7.265, 3.027, 16.761], [5.691, 5.155, 22.949], [7.612, 1.645, 15.295], [8.963, 10.129, 17.909], [7.437, 7.555, 20.941], [0.44, 6.302, 22.526], [0.435, 7.554, 20.941], [9.188, 7.596, 22.899], [5.679, 8.759, 19.181], [2.515, 10.169, 17.831], [5.69, 10.405, 22.948], [2.027, 7.393, 15.527], [8.468, 6.382, 17.397], [5.61, 6.25, 18.414], [9.503, 9.153, 16.073], [2.185, 7.595, 22.901], [3.057, 6.851, 13.881], [2.187, 8.966, 21.427], [7.44, 6.301, 22.525], [3.933, 7.554, 20.942], [4.364, 0.693, 18.04], [0.438, 1.052, 22.523], [0.438, 10.079, 21.135], [0.453, 2.126, 18.859], [2.816, 6.525, 17.209], [7.38, 3.084, 13.931], [2.37, 3.507, 14.836], [0.434, 2.303, 20.939], [3.719, 3.215, 17.036], [7.192, 8.539, 16.973], [8.743, 7.338, 15.54], [7.281, 7.382, 18.71], [9.188, 10.405, 22.949], [3.932, 2.303, 20.94], [7.61, 2.52, 18.727], [0.44, 4.831, 21.136], [2.189, 10.404, 22.95], [2.146, 3.656, 19.361], [5.686, 2.346, 22.894], [9.184, 1.158, 19.213], [4.027, 7.494, 18.683], [2.191, 5.153, 22.95], [3.939, 1.052, 22.524], [9.186, 2.346, 22.895], [3.939, 4.83, 21.135], [5.686, 7.596, 22.897], [9.189, 3.717, 21.423], [4.084, 8.773, 17.048], [7.439, 1.053, 22.522], [3.938, 10.079, 21.136], [6.01, 0.437, 15.383], [2.378, 8.691, 19.207], [5.688, 8.967, 21.425], [3.824, 2.47, 18.914], [7.434, 2.306, 20.938], [5.724, 3.245, 19.247], [0.296, 0.148, 15.534], [9.19, 5.155, 22.949], [9.305, 1.328, 16.373], [7.439, 4.832, 21.133], [0.469, 0.218, 17.735], [5.385, 4.97, 16.043], [2.215, 1.151, 19.18], [2.348, 1.099, 16.089], [10.325, 3.977, 14.888], [0.411, 6.09, 18.644], [3.622, 0.566, 13.625], [8.019, 5.486, 14.687], [9.286, 3.658, 19.203]]}, "structure_after_r2SCAN": {"cell_angstrom": [10.5, 10.5, 28.0], "elements": "Si O O Si Si O O O O Si O O O Si O Si O Si O O O O Si O Si Si Si Si O O Si O O O Si Si Si Si O O O O Si O O O Si O O O O O O O O Si O O O O O O O O O Si O Si O Si O Si O O O Hf O O Hf O Hf Hf Hf O O Hf Hf O Hf O O O Hf O Hf O O O O O Hf Hf O O Hf O Hf O O O O O O Hf Hf O O Hf O O O O O Hf O Hf O O O Hf O Hf O O O Hf Hf O O Hf O O O O Ra O O Ra Ra Ra O O", "tags": "01111010111010101101110001110011001101001000010100111111110111100010000121221121212121122221121111212221221111211112212212112222221221121211212111111111", "positions_angstrom": [[6.169, 8.598, 8.431], [0.471, -0.04, 11.503], [9.826, 3.126, 9.726], [9.706, 9.943, 10.654], [7.938, 4.257, 13.3], [3.147, 6.063, 6.672], [2.746, 4.996, 10.755], [7.966, 6.501, 5.928], [5.401, 8.315, 9.811], [8.014, 8.058, 12.169], [9.314, 0.553, 13.575], [3.481, 0.656, 8.091], [6.476, 4.867, 12.96], [1.668, 5.991, 7.362], [6.395, 8.311, 12.353], [1.436, 3.488, 6.063], [1.633, 2.469, 16.944], [2.983, 2.186, 16.043], [7.749, 8.847, 8.622], [1.122, 4.285, 12.58], [4.928, 1.284, 10.126], [1.676, 7.289, 11.443], [9.06, 3.06, 6.408], [9.16, 4.525, 7.053], [2.323, 1.757, 8.279], [10.18, 3.867, 11.199], [5.219, 4.89, 11.964], [1.585, 6.077, 10.351], [2.502, 4.258, 5.05], [5.231, 5.897, 5.272], [8.786, 7.804, 9.36], [8.851, 4.406, 12.004], [0.892, 1.212, 8.801], [1.892, 6.64, 8.842], [5.21, 7.901, 11.34], [10.6, 0.996, 12.7], [6.396, 6.218, 6.416], [2.541, 7.939, 12.641], [6.425, 4.864, 7.353], [9.197, 1.808, 7.442], [8.65, 7.548, 13.548], [5.918, 7.503, 7.271], [6.14, 3.351, 6.776], [2.119, 2.193, 6.727], [5.834, 2.175, 7.845], [3.115, 2.924, 9.115], [3.899, 4.96, 5.699], [3.874, 8.642, 11.928], [10.445, 3.09, 5.468], [4.702, 3.563, 6.027], [0.757, 6.075, 15.532], [3.087, 2.557, 11.64], [0.194, 5.285, 10.46], [10.305, 2.407, 12.029], [5.066, 6.319, 11.302], [4.12, 2.694, 10.363], [5.262, 3.77, 10.774], [9.055, 0.605, 9.752], [7.493, 2.953, 5.893], [3.976, 4.531, 12.936], [8.179, 7.176, 10.76], [10.103, 8.671, 9.744], [1.287, 1.059, 13.801], [9.209, 6.753, 8.26], [0.376, 6.528, 6.441], [5.028, 0.92, 8.51], [8.545, 9.5, 11.677], [9.854, 1.72, 8.924], [5.696, 10.062, 8.01], [9.309, 6.097, 6.811], [1.32, 4.409, 7.422], [2.625, 4.1, 12.13], [8.148, 9.457, 20.957], [1.809, 9.06, 13.522], [2.895, 1.722, 22.722], [6.399, 3.093, 21.247], [7.811, 0.051, 17.757], [9.666, 8.104, 19.01], [4.65, 5.677, 22.35], [2.338, 8.48, 16.062], [2.898, 3.092, 21.25], [6.374, 9.426, 16.913], [9.898, 8.344, 21.25], [8.059, 2.517, 16.65], [6.401, 4.532, 22.773], [8.164, 1.151, 15.094], [9.647, 9.565, 17.599], [8.147, 6.932, 20.766], [1.15, 5.678, 22.35], [1.146, 6.93, 20.765], [9.898, 6.973, 22.723], [6.382, 8.204, 19.022], [3.192, 9.545, 17.634], [6.4, 9.782, 22.773], [2.625, 6.67, 15.562], [9.071, 5.83, 17.249], [6.335, 5.695, 18.352], [10.236, 8.595, 15.794], [2.896, 6.972, 22.725], [3.155, 6.852, 13.69], [2.898, 8.342, 21.251], [8.15, 5.678, 22.349], [4.643, 6.93, 20.766], [5.024, 0.08, 17.834], [1.149, 0.429, 22.348], [1.148, 9.456, 20.959], [1.158, 1.484, 18.686], [3.557, 5.831, 17.164], [7.68, 2.76, 13.905], [2.954, 2.993, 14.694], [1.145, 1.68, 20.763], [4.343, 2.554, 16.852], [7.932, 8.035, 16.779], [9.291, 6.861, 15.423], [7.988, 6.866, 18.567], [9.898, 9.782, 22.773], [4.642, 1.68, 20.764], [8.308, 1.914, 18.557], [1.15, 4.208, 20.96], [2.899, 9.781, 22.774], [2.854, 3.029, 19.195], [6.396, 1.723, 22.719], [9.872, 0.559, 18.961], [4.736, 6.898, 18.541], [2.901, 4.53, 22.775], [4.649, 0.429, 22.348], [9.896, 1.723, 22.719], [4.649, 4.207, 20.96], [6.396, 6.973, 22.721], [9.899, 3.094, 21.247], [4.787, 8.149, 16.896], [8.149, 0.43, 22.346], [4.648, 9.456, 20.96], [6.577, -0.062, 15.204], [3.091, 8.114, 19.048], [6.398, 8.344, 21.249], [4.513, 1.845, 18.725], [8.144, 1.682, 20.763], [6.408, 2.635, 19.066], [1.085, -0.456, 15.228], [9.9, 4.532, 22.773], [9.899, 0.622, 16.039], [8.15, 4.209, 20.957], [1.167, -0.371, 17.502], [6.137, 4.326, 16.092], [2.912, 0.52, 19.002], [2.985, 0.516, 15.83], [10.714, 3.44, 14.916], [1.038, 5.351, 18.49], [4.118, 0.601, 13.297], [8.498, 5.105, 14.576], [9.988, 3.052, 19.06]]}, "run_times": ["melt and quench of 2 cells with the learned potential PET-MAD, 64 runs (152 atoms): 1,861 to 4,522 s each on 4 vCPUs (AMD EPYC, Intel Xeon).", "r²SCAN relaxation, 128 runs (152 atoms): 225 to 1,373 s each on 16 vCPUs (AMD EPYC, Intel Xeon).", "HSE06 single point, 4 runs (152 atoms): 377 to 443 s each on 16 vCPUs (AMD EPYC)."]}